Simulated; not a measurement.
{"formula": "C36H36N2Si2", "space_group": "P-1", "property": "refractive index and optical absorption", "method": {"name": "r²SCAN+rVV10 by independent particles, moved to HSE06's gap, without excitons, local fields, phonons or spin–orbit coupling", "program": "dft", "known_error": "In our tests on three crystals of molecules or rare-gas atoms the refractive index was 6 to 9% too high, partly because their relaxed cells are denser than the measured ones."}, "notes": ["Local fields, which are strong in a molecule or a molecular ion, would lower the index most along its bonds, and can halve the birefringence.", "The onsets rest on HSE06's gap, which is too narrow in such crystals, and leave out excitons, which lower a real edge and so take back much of that error, or reverse it. In our two tests, that gap lay 0.3 and 0.4 eV above the measured edge of absorption.", "Coordinates of k are in the reciprocal axes of the conventional cell."], "caution": "The crystal's structure or ground state is in some doubt; see the notes after the results.", "values": {"refractive_index_at_long_wavelengths": 1.88, "electronic_permittivity": 3.55, "refractive_index_at_589_nm": 2.08, "refractive_index_at_589_nm_by_polarisation": {"at 42° from b": 1.73, "at 26° from a": 1.98, "at 33° from c": 2.53}, "birefringence_at_long_wavelengths": 0.439, "birefringence_at_589_nm": 0.798, "abbe_number": null, "onset_of_direct_absorption_at_1_per_μm_eV": 2.25, "onset_above_band_gap_eV": 0.03, "onset_of_direct_absorption_at_10_per_μm_eV": 2.71, "direct_absorption_at_589_nm_per_μm": 0, "efficiency_of_an_ideal_solar_cell_0.5_μm_thick_by_direct_absorption_percent": 15.6}, "structure": {"cell": {"a": 5.808, "b": 7.767, "c": 17.565, "alpha": 99.81, "beta": 95, "gamma": 105.02}, "sites": [["N", "2i", 0.1348, 0.1195, 0.3629], ["H", "2i", 0.0626, 1.0052, 0.909], ["H", "2i", 0.0942, 0.4174, 0.1636], ["H", "2i", 0.1537, 0.1974, 0.9861], ["H", "2i", 0.1937, 0.7181, 0.5907], ["H", "2i", 0.1211, 0.602, 0.0659], ["H", "2i", 0.2202, 0.7182, -0.0082], ["H", "2i", 0.2905, 0.0986, 0.3474], ["H", "2i", 0.2654, 0.223, 0.2342], ["H", "2i", 0.2014, 0.6111, 0.4287], ["H", "2i", 0.2832, 0.0158, 0.9868], ["H", "2i", 0.2884, 0.0748, 0.6917], ["H", "2i", 0.3091, 0.7252, 0.3092], ["H", "2i", 0.3663, 0.5208, 0.6614], ["H", "2i", 0.2932, 0.9142, 0.1976], ["H", "2i", 0.3127, 0.525, 0.0036], ["H", "2i", 0.3803, 0.0597, 0.1317], ["H", "2i", 0.4105, 0.9353, 0.7883], ["H", "2i", 0.4996, 0.6982, 0.547], ["Si", "2i", 0.4595, 0.2041, 0.8952], ["C", "2i", 0.0278, 0.386, 0.2168], ["C", "2i", 0.0413, 0.2334, 0.3255], ["C", "2i", 0.0639, 0.0627, 0.4315], ["C", "2i", 0.1358, 0.6907, 0.6454], ["C", "2i", 0.1243, 0.2765, 0.2564], ["C", "2i", 0.1542, 0.5412, 0.7554], ["C", "2i", 0.1663, 0.0549, 0.5698], ["C", "2i", 0.2312, 0.58, 0.6849], ["C", "2i", 0.2171, 0.0961, 0.9492], ["C", "2i", 0.2297, 0.1193, 0.5003], ["C", "2i", 0.2549, 0.4327, 0.7978], ["C", "2i", 0.275, 0.6459, 0.0353], ["C", "2i", 0.3401, 0.3404, 0.8356], ["C", "2i", 0.3385, 0.1159, 0.6383], ["C", "2i", 0.3766, 0.7052, 0.4301], ["C", "2i", 0.4429, 0.9751, 0.1681], ["C", "2i", 0.4377, 0.7711, 0.3621], ["C", "2i", 0.4593, 0.2441, 0.5038]], "relaxed_in": "r²SCAN+rVV10", "starting_structure": "a measured one from the Crystallography Open Database"}, "ground_state": {"method": "r²SCAN+rVV10", "program": "dft", "energy_above_hull_meV_per_atom": 209, "magnetic_order": "none"}, "notes_on_the_results": {"notes": ["Every transition is moved up by 0.60 eV, which makes the least direct gap 2.25 eV, as in HSE06. The band gap in HSE06 is 2.22 eV, and without phonons nothing is absorbed between the two.", "The transition across r²SCAN+rVV10's least direct gap, at the zone-boundary point k = (0.5, −0.5, 0), is weak: its Kane energy 2|p|²/m is 0.30 eV, as a mean over polarisations. The first transition at that point whose mean Kane energy is 1 eV or more lies 1.34 eV higher.", "Some polarisation reaches 1 per μm at 2.25 eV, and each has done so by 3.69 eV. But they don't all reach it at once until 3.95 eV.", "Up to 9 eV, the mean ε₂, smoothed by 0.1 eV, has 5 peaks, of which the lowest in energy and the most prominent are 1.1 at 2.4 eV, 6.4 at 4.2 eV, 2.2 at 5.7 eV and 2.5 at 6.8 eV.", "The mean index rises by 0.0142 from 656 to 486 nm, for an Abbe number of 76.2, which doesn't count, since the crystal absorbs at or near those wavelengths.", "The mean indices, the absorption, its onsets and the efficiency are from n and k averaged over the three principal polarisations, whose permittivities are the eigenvalues of the complex tensor. The electronic permittivity is the mean of those eigenvalues in the static limit, and so needn't be the mean index squared.", "Sunlight (AM1.5G) offers 10.3 mA/cm² above the band gap of 2.22 eV, of which a film 500 nm thick on a mirror, with no reflection at its front, absorbs 8.8. With only the radiative loss of a perfect absorber with that gap, a film's efficiency would be 15.6%.", "The remaining notes are on the crystal's structure and ground state.", "Its volume ends 7% smaller and its cell's c ends 7% shorter than in the measured structure from which it began. The calculation leaves out thermal and zero-point expansion.", "In our tests on crystals of molecules, so narrow a gap in r²SCAN+rVV10 was typically 25 to 40% narrower than HSE06's, which may itself be too narrow."]}, "run_times": {"this_property": ["HSE06 single point with band energies (76 atoms, 12 k-points, bands at 6 k-points): 29 s on 32 vCPUs (AMD EPYC).", "r²SCAN+rVV10 single point with independent-particle optics (76 atoms, 30 k-points, 281 bands, k·p interpolation between the k-points): 69 s on 16 vCPUs (AMD EPYC).", "r²SCAN+rVV10 single point with independent-particle optics (76 atoms, 30 k-points, 1 k-point for the optics, 98 empty bands): 41 s on 16 vCPUs (AMD EPYC).", "Together these used 45 vCPU-minutes."]}}